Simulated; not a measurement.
{"formula": "La6UO12", "space_group": "R-3", "property": "orbital make-up of the electronic states", "method": {"name": "r²SCAN, with Löwdin's projections of the states", "program": "our DFT code", "known_error": "In our tests on 61 crystals, our DFT code and VASP agreed within 0.05 eV on a centre and 1 point on a share nine times in ten, but another choice of orbitals often changes a share by 10 to 60% of itself, and typically moves a centre by 0.1 eV, or by 0.3 for an early metal's d and 0.7 for a metal's p."}, "notes": ["Our DFT code projects the states on free atoms' orbitals, made orthogonal by Löwdin's method, and our own script averages over energy, so counts and shares are approximate.", "A shell's centre is the mean energy of the middle 80% of its filled states, over all its element's atoms, and its marks are the means around their 10% and 90% points. Its count includes its share of the bonds, so a formally empty shell has one too.", "What a shell has below the lowest energy that is counted, as in the 2s bands of N, O and F, is left out, so its count can be short.", "Energies are from the valence-band top, and states are counted down to −12 eV. A shell may have gaps between its marks, so its centre is a mean and needn't be a level. Weight in a distant band can pull a mark far out, and the centre too.", "In reality the 5f states of U are much changed by spin–orbit coupling and by correlation, which are left out, so their figures are only a rough guide.", "The shares of the highest filled and the lowest empty state are means over any states that are degenerate with them. Those within 0.3 eV can differ, since a flatter band nearby can outweigh that state.", "The rest of the states lies in shells that aren't named, such as most elements' outer s, or in no orbital, as between the atoms. Most metals' empty p shells aren't projected on, so their neighbours' counts and shares take in part of that weight.", "The d shells of La and U are wide enough to take in part of the neighbours' states, so their weight in the filled states can be too high.", "The f shell of La is empty in the free atom, so its count is mixed in from other states, and its weight in the filled states depends much on the projection.", "The remaining notes are on the crystal's structure and ground state.", "Where empty 5f levels set the gap, that in r²SCAN can be far narrower than a hybrid functional's, and we haven't tested it against measurement.", "With spin–orbit coupling a gap in r²SCAN is usually too narrow, so it needn't be nearer the real one than the gap without."], "structure": {"cell": {"a": 10.479, "c": 9.994}, "sites": [["La", "18f", 0.0437, 0.2533, 0.6465], ["U", "3a", 0, 0, 0], ["O", "18f", 0.0351, 0.2255, 0.4025], ["O", "18f", 0.0404, 0.1892, 0.8934]], "relaxed_in": "r²SCAN", "starting_structure": "a calculated one from the Materials Project"}, "values": {"filled_shells": {"La 5d": {"electrons_per_atom": 1.1, "centre_eV": -1.77, "lower_mark_eV": -2.9, "upper_mark_eV": -0.7}, "La 4f": {"electrons_per_atom": 0.2, "centre_eV": -0.82, "lower_mark_eV": -2.1, "upper_mark_eV": -0.1}, "U 6d": {"electrons_per_atom": 1.7, "centre_eV": -3.01, "lower_mark_eV": -3.3, "upper_mark_eV": -2.2}, "U 5f": {"electrons_per_atom": 2.4, "centre_eV": -1.73, "lower_mark_eV": -2.4, "upper_mark_eV": -0.6}, "O 2p": {"electrons_per_atom": 4.7, "centre_eV": -1.43, "lower_mark_eV": -2.9, "upper_mark_eV": -0.3}}, "shares_within_0.3_eV_of_the_valence_band_top_percent": {"O 2p": 86, "La 4f": 5, "La 5d": 3, "U 5f": 1, "the rest": 6}, "shares_within_0.3_eV_of_the_conduction_band_bottom_percent": {"U 5f": 98, "La 5d": 1, "O 2p": 1}, "shares_of_the_highest_filled_state_percent": {"O 2p": 87, "La 4f": 6, "La 5d": 1, "the rest": 5}, "shares_of_the_lowest_empty_state_percent": {"U 5f": 98, "La 5d": 1, "the rest": 1}}, "ground_state": {"method": "r²SCAN", "program": "our DFT code", "energy_above_hull_meV_per_atom": 0, "magnetic_order": "none"}, "run_times": {"this_property": ["Our DFT code, r²SCAN single point with density of states (19 atoms, 4×4×4 k-mesh, 9×9×9 k-mesh for the density of states): 33 s on 16 vCPUs (AMD EPYC)."]}}